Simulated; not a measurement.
{"series": "recombinative desorption, as the site's atoms change (reaction: I* + H* → HI(g); crystal: Si; face: (001)-2×1; cover of the other sites: H; site: facing atoms of two dimer rows)", "what_changes": "the site's atoms", "about": "These values are gathered from the members' own records, and the series may have further members that aren't given here. A pair of members is compared in the methods that have both. The methods disagree on it if two put it in opposite orders, each by more than any stated margin, and it's otherwise too close to tell if one is within that margin. Signs are counted likewise. A percentage is null where the mean size is within the margin. Agreement between methods doesn't show that they're right.", "quantities": [{"quantity": "the reaction energy, in eV", "methods_and_checks": ["Plane-wave PAW DFT on slabs in VASP 6.6.1, with no zero-point terms. A learned potential proposed the structures, r²SCAN+rVV10 converged them, and any other method is a single point on those. This sort of step missed our check against measurements. Against 6 measured barriers to the desorption of H₂ from Si, Ge and diamond, and of HCl and HBr from Ge, with zero-point terms added and the lowest of our mechanisms for each, r²SCAN+rVV10 was off by 0.33 eV on average (15% of their mean size), and too high in 4. On the same structures the error was 0.34 eV (15%) in HSE06-D3(BJ), 0.43 eV (19%) in rev-vdW-DF2, 0.49 eV (21%) in RPBE. Of 8 differences over 0.3 eV between those cases, r²SCAN+rVV10 had the right sign in 8, and was off by 0.63 eV (39%) on average. Most of the references rest on desorption peaks with an assumed prefactor, and are uncertain by about 15%. The largest misses, on diamond, are each for one mechanism. These checks, and any counts of repeated searches, are from calculations in our DFT code, another code. On our DFT code's structures for 81 cases, VASP's barriers and energies differed from that code's by a mean 0.016 eV in r²SCAN+rVV10 (1.4% of their mean size), by 0.009 eV or less in HSE06-D3(BJ) and RPBE (under 1%), and by 0.031 eV in rev-vdW-DF2 (3%). In the 38 quickest of 64 cases that were repeated whole, r²SCAN+rVV10's values differed by a median 0.013 eV (1%). But three of those searches ended with another path or site, and had values up to fourfold, or 1.5 eV, apart. RPBE has no dispersion term, so can put a state that dispersion binds, as it does a large adsorbed molecule, far too high. The methods' agreement is therefore also counted without it."], "members": [{"member": "at facing atoms of two dimer rows (Ge–I and Ge–H)", "r²SCAN+rVV10": 2.75, "HSE06-D3(BJ)": 2.89, "rev-vdW-DF2": 2.7, "RPBE": 2.22}, {"member": "at facing atoms of two dimer rows (Si–I and Si–H)", "r²SCAN+rVV10": 3.3, "HSE06-D3(BJ)": 3.41, "rev-vdW-DF2": 3.3, "RPBE": 2.82}], "agreement": {"margin": 0.03, "all methods but RPBE": {"on_each_member's_sign": {"agree": 2, "disagree": 0}, "on_each_pair's_order": {"agree": 1, "disagree": 0}}, "all methods": {"on_each_member's_sign": {"agree": 2, "disagree": 0}, "on_each_pair's_order": {"agree": 1, "disagree": 0}}, "HSE06-D3(BJ) against r²SCAN+rVV10": {"on_each_member's_sign": {"agree": 2, "disagree": 0}, "on_each_pair's_order": {"agree": 1, "disagree": 0}, "mean_difference": 0.125, "mean_absolute_difference_as_percent_of_the_mean_size": 4.1, "mean_absolute_difference_in_changes_between_members_as_percent_of_their_mean_size": 5.5}, "rev-vdW-DF2 against r²SCAN+rVV10": {"on_each_member's_sign": {"agree": 2, "disagree": 0}, "on_each_pair's_order": {"agree": 1, "disagree": 0}, "mean_difference": -0.025, "mean_absolute_difference_as_percent_of_the_mean_size": 0.8, "mean_absolute_difference_in_changes_between_members_as_percent_of_their_mean_size": 9.1}, "RPBE against r²SCAN+rVV10": {"on_each_member's_sign": {"agree": 2, "disagree": 0}, "on_each_pair's_order": {"agree": 1, "disagree": 0}, "mean_difference": -0.505, "mean_absolute_difference_as_percent_of_the_mean_size": 16.7, "mean_absolute_difference_in_changes_between_members_as_percent_of_their_mean_size": 9.1}}}]}